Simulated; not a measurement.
{"formula": "Sc6Sb5As", "space_group": "C2/m", "property": "plasma frequency and Fermi velocity", "method": {"name": "r²SCAN", "program": "The DFT code and BoltzTraP2 26.3.1", "known_error": "In our tests on 28 metals, its plasma frequencies missed the measured ones by 13% in the median and were mostly too high, most of all in the magnets Fe and FeSn, at 1.7 and 2.6 times the measured."}, "notes": ["BoltzTraP2 interpolated the bands from 205 irreducible k-points. The sums over the Fermi surface are at 300 K, without spin–orbit coupling. The plasma frequency is Drude's, unscreened. All electrons are taken to have one mean free path λ, which isn't calculated. Correlations that make electrons heavier are left out."], "values": {"plasma_frequency_eV": 2.62, "rms_fermi_velocity_1e5_m_per_s": 6.71, "resistivity_times_mean_free_path_1e-16_ohm_m2": 49.1, "lowest_plasma_frequency_eV": 2.56, "highest_plasma_frequency_eV": 2.66, "resistivity_times_mean_free_path_along_best_axis_1e-16_ohm_m2": 47.6, "resistivity_times_mean_free_path_along_worst_axis_1e-16_ohm_m2": 51.8}, "structure": {"cell": {"a": 7.125, "b": 12.324, "c": 7.126, "beta": 109.48}, "sites": [["Sc", "4i", 0.2623, 0, 0.7462], ["Sc", "8j", 0.2401, 0.3399, 0.7409], ["Sb", "2a", 0, 0, 0], ["Sb", "4g", 0, 0.3286, 0], ["Sb", "4h", 0, 0.1656, 0.5], ["As", "2d", 0, 0.5, 0.5]], "relaxed_in": "r²SCAN", "starting_structure": "a calculated one from the Alexandria database"}, "ground_state": {"method": "r²SCAN", "program": "dft", "energy_above_hull_meV_per_atom": 16, "magnetic_order": "none"}, "notes_on_the_results": {"notes": ["The plasma frequency is 2.66 eV at 14° from [10−1], 2.64 at 14° from [101] and 2.56 along b, with a root mean square of 2.62. On their own k-mesh, these sums have 0.14 states per eV and atom at the Fermi level.", "The resistivity times λ is 47.6 × 10⁻¹⁶ Ω m² at 3° from [10−1], 48.1 at 3° from [101] and 51.8 along b, with a harmonic mean of 49.1."]}, "run_times": {"this_property": ["r²SCAN single point with band energies, 3 runs (12 atoms, 180 k-points): from 15 s (bands at 84 k-points) to 36 s (bands at 320 k-points) on 16 vCPUs (AMD EPYC), summing to 72 s.", "BoltzTraP2, band interpolation and Boltzmann transport, 2 runs (12 atoms, 6 bands): 3 s (84 irreducible k-points) and 5 s (205 irreducible k-points) on 4 vCPUs (AMD EPYC).", "Together these used 20 vCPU-minutes."]}}